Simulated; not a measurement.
{"material": "amorphous Zr₆₃Si₂₉Y₈ oxide", "nominal_atomic_percent": {"O": 66.22, "Si": 9.8, "Y": 2.7, "Zr": 21.28}, "how_its_cells_were_made": "The learned potential PET-MAD-S 1.6 cooled 6 melts of about 99 atoms (starting temperature 3700 to 4300 K) at 81 to 94 K/ps, with its pressure corrected to DFT's, to 45% of their starting temperature, and then to 300 K in a few ps. VASP, in r²SCAN+rVV10 without spin, then relaxed each glass's atoms and volume at 0 K. Springs kept the hot anions from pairing. So fast a quench leaves more disorder than a real glass has, and the composition may really crystallise or unmix.", "cell": "Number 1 of 6. One cell's values scatter about the glass's.", "atoms_in_the_cell": {"O": 65, "Si": 10, "Y": 2, "Zr": 21}, "structure": {"method": "A learned potential's quench, last relaxed in r²SCAN+rVV10 by our DFT code.", "cubic_cell_side_angstrom": 10.856, "positions_angstrom": {"O": [[2.88, 6.69, 4.87], [0.37, 0.59, 5.6], [5.16, 2.39, 3.75], [6.78, 10.06, 7.89], [7.36, 4.19, 5.3], [9.03, 9.19, 8.28], [0.01, 6.44, 7.19], [10.45, 2.64, 9.63], [4.28, 8.88, 8.65], [6.41, 8.9, 5.18], [7.5, 1.03, 5.18], [8.26, 5.95, 3.59], [0.95, 2.39, 3.5], [9.18, 2.2, 3.27], [5.76, 0.66, 9.88], [10.74, 2.14, 1.13], [1.0, 2.17, 7.49], [2.93, 1.41, 4.87], [0.36, 7.67, 9.58], [0.35, 6.1, 4.62], [2.28, 1.05, 1.63], [2.76, 9.35, 1.46], [5.84, 8.69, 0.3], [5.5, 5.5, 4.21], [1.82, 7.34, 2.27], [2.2, 4.3, 6.65], [10.43, 0.07, 2.97], [2.94, 0.1, 10.21], [7.21, 2.87, 7.66], [8.35, 7.77, 10.65], [6.23, 6.69, 9.39], [4.66, 3.49, 6.63], [3.21, 1.24, 7.98], [1.94, 3.94, 1.53], [0.43, 9.19, 6.66], [4.67, 3.04, 1.41], [6.94, 3.97, 2.6], [4.96, 6.18, 7.03], [9.16, 5.01, 0.05], [5.1, 0.69, 6.39], [9.15, 9.68, 5.08], [2.66, 4.01, 4.19], [4.21, 4.51, 9.21], [4.54, 10.36, 4.09], [0.3, 10.25, 0.55], [3.65, 5.58, 2.13], [10.7, 5.28, 2.0], [6.81, 6.38, 1.17], [8.27, 10.54, 10.29], [5.06, 8.06, 3.02], [10.19, 3.37, 5.87], [0.42, 10.72, 9.03], [2.3, 2.9, 10.14], [2.27, 6.97, 7.86], [6.93, 9.9, 2.8], [3.62, 6.56, 10.66], [7.87, 6.85, 6.63], [0.77, 8.96, 4.27], [1.07, 5.17, 9.51], [6.98, 1.46, 1.91], [4.71, 0.19, 1.48], [8.86, 0.91, 7.9], [10.09, 8.07, 1.51], [8.97, 4.68, 7.86], [3.01, 10.03, 6.33]], "Si": [[8.16, 10.55, 8.65], [6.98, 4.98, 3.88], [10.59, 1.72, 2.69], [10.76, 9.92, 5.27], [6.77, 7.39, 10.77], [3.26, 10.79, 0.92], [0.85, 6.5, 8.59], [5.73, 9.28, 3.77], [6.0, 2.69, 2.37], [3.89, 0.18, 5.41]], "Y": [[6.85, 5.13, 7.87], [9.39, 5.43, 5.73]], "Zr": [[6.47, 10.67, 0.66], [4.19, 6.96, 8.73], [1.44, 0.13, 7.37], [1.34, 7.39, 5.85], [1.02, 1.18, 10.46], [8.9, 6.32, 1.53], [8.29, 0.42, 3.61], [3.53, 4.45, 0.33], [1.19, 2.85, 5.53], [9.54, 2.8, 7.82], [2.99, 3.24, 8.17], [0.75, 9.13, 2.19], [4.06, 5.18, 5.52], [3.12, 2.43, 2.98], [1.61, 5.5, 3.02], [0.05, 4.13, 0.18], [3.82, 7.5, 1.63], [7.82, 8.75, 6.51], [9.99, 9.03, 10.22], [6.31, 2.41, 6.01], [4.74, 10.75, 8.41]]}}, "density": {"method": "The volume that VASP's r²SCAN+rVV10 gave after the learned potential's quench.", "known_error": "It was 4% from the measured density (root mean square) in 45 oxide glasses and dense films.", "g_per_cm3": 4.43}, "thermal_conductivity": {"method": "Calculated by the harmonic theory of Allen and Feldman, in r²SCAN+rVV10 without spin, by our plane-wave PAW DFT code. That relaxed the cell's atoms again at its volume, to 0.003 eV/Å, and found its force constants by perturbation theory, at 500 eV and Γ. They were interpolated to 4×4×4 wavevectors, with the long-ranged forces of the Born charges. A mode's diffusivity sums its couplings to the others by the heat flux, and we gave that sum's delta function a Gaussian's standard deviation of 1.2 meV, which is four spacings of the lower half of the modes. The modes have Bose–Einstein statistics, and the structure is frozen at every temperature. Anharmonicity, the long free paths of sound waves, any electrons' heat and a film's interfaces are left out.", "known_error": "It usually reads low, and it failed its check on films. For about 55 bulk oxide glasses at room temperature, it gave a median 0.8 of the measured value, and 0.65 to 1.1 for eight in ten. About a quarter of those were measured as diffusivities, which we multiplied by our own heat capacities. For 19 oxide and nitride films the median was 0.8 too, but that range was 0.5 to 1.6, and it predicted the changes between one laboratory's films no better than assuming none. In–Zn and In–Ga–Zn oxides read 0.45 to 0.75, and no oxide of Hf or Zr could be checked. Other temperatures are nearly unchecked, and the cold values can be much lower still, as Si₃N₄'s was at 100 K.", "at_300_k_w_per_m_k": 0.825, "along_x_y_and_z_at_300_k_w_per_m_k": [0.763, 0.831, 0.88], "by_temperature_w_per_m_k": {"100 K": 0.423, "150 K": 0.582, "200 K": 0.692, "250 K": 0.769, "300 K": 0.825, "400 K": 0.896, "500 K": 0.937, "600 K": 0.963}}, "dielectric_response": {"method": "Perturbation theory in r²SCAN+rVV10 by our DFT code, on a shifted 2×2×2 mesh, with the ions' part from the harmonic modes at Γ. One soft mode can dominate that part in a cell.", "known_error": "These weren't themselves checked against measurements. In 356 oxide cells both constants were a median 2% above those of a method in VASP, whose static constant erred by about 25% against measured oxides. That one was 1.6 to 1.8 times too high for five of nine films with much La or Zr, and only 0.4 to 0.6 of the four highest measured constants, those of Nb₂O₅, SrTa₂O₆, LaLuO₃ and a bismuth borate.", "electronic_dielectric_constant": 3.77, "static_dielectric_constant": 14.1, "mean_born_charges_e": {"O": -2.23, "Si": 3.48, "Y": 3.92, "Zr": 4.88}}, "run_times": ["r²SCAN+rVV10 relaxation, perturbation theory with a field and Allen–Feldman sums in our DFT code (98 atoms): 490 s on 16 vCPUs (AMD EPYC)."]}